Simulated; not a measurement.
{"formula": "C21H44LiN3Si2", "space_group": "P1", "property": "band gap under pressure", "method": {"name": "r²SCAN+rVV10, from cells of slightly less and more volume with the shape and atoms relaxed, at 0 K", "program": "dft", "known_error": "In our tests of r²SCAN on nine mostly stiff crystals without moments, the gap's dE/d ln V was on average 1.0 eV from the measured one and its dE/dP 7 meV per GPa, though a soft crystal's error per GPa can be many times that."}, "notes": ["Its molecules, chains or layers are only weakly bound to one another, so the modulus, and any slope per GPa, is rough.", "The remaining notes are on the crystal's structure and ground state.", "In a crystal of molecules, the gap in r²SCAN+rVV10 was typically 35 to 45% narrower than by G₀W₀ in our tests."], "values": {"gap_slope_with_pressure_meV_per_GPa": 248, "gap_slope_with_log_volume_eV": -2.24, "least_direct_gap_slope_with_log_volume_eV": -2.27, "hydrostatic_bulk_modulus_GPa": 9.0}, "structure": {"cell": {"a": 7.536, "b": 8.944, "c": 10.313, "alpha": 111.68, "beta": 106.43, "gamma": 97.82}, "sites": [["Li", "1a", -0.0009, 0.005, -0.0017], ["Si", "1a", 0.0099, 0.2351, 0.2902], ["Si", "1a", 0.1956, 0.9578, 0.2863], ["C", "1a", 0.0176, 0.787, 0.2864], ["C", "1a", 0.105, 0.3203, 0.8451], ["C", "1a", 0.1517, 0.8293, 0.7887], ["C", "1a", 0.2066, 0.4332, 0.425], ["C", "1a", 0.2563, 0.2974, 0.9652], ["C", "1a", 0.2898, 0.1256, 0.903], ["C", "1a", 0.3424, 0.8434, 0.1833], ["C", "1a", 0.363, 0.0802, 0.488], ["C", "1a", 0.4993, 0.6263, 0.8648], ["C", "1a", 0.598, 0.486, 0.8327], ["C", "1a", 0.6465, 0.7953, 0.9332], ["C", "1a", 0.6629, 0.8413, 0.716], ["C", "1a", 0.708, 0.5011, 0.7331], ["C", "1a", 0.7894, 0.8587, 0.6267], ["C", "1a", 0.8477, 0.6969, 0.5697], ["C", "1a", 0.8499, 0.2923, 0.1476], ["C", "1a", 0.8543, 0.6717, 0.806], ["C", "1a", 0.8629, 0.1954, 0.4011], ["C", "1a", 0.9245, 0.1745, 0.7704], ["C", "1a", 0.9705, 0.0075, 0.7118], ["C", "1a", 0.9711, 0.683, 0.708], ["N", "1a", 0.0924, 0.0739, 0.2073], ["N", "1a", 0.1099, 0.9924, 0.837], ["N", "1a", 0.7657, 0.8129, 0.8454], ["H", "1a", 0.0185, 0.5686, 0.6753], ["H", "1a", 0.0394, 0.0055, 0.6296], ["H", "1a", 0.0709, 0.4389, 0.894], ["H", "1a", 0.0909, 0.7201, 0.3451], ["H", "1a", 0.1502, 0.5388, 0.4728], ["H", "1a", 0.1626, 0.3267, 0.7601], ["H", "1a", 0.2098, 0.3114, 0.0596], ["H", "1a", 0.2325, 0.8192, 0.7128], ["H", "1a", 0.2453, 0.8232, 0.8882], ["H", "1a", 0.2495, 0.7409, 0.0755], ["H", "1a", 0.2985, 0.4687, 0.3699], ["H", "1a", 0.2973, 0.4132, 0.5172], ["H", "1a", 0.2893, 0.1504, 0.557], ["H", "1a", 0.3558, 0.1145, 0.8179], ["H", "1a", 0.3925, 0.3927, 0.0099], ["H", "1a", 0.3887, 0.1067, 0.9926], ["H", "1a", 0.3892, 0.6078, 0.7605], ["H", "1a", 0.4175, -0.0027, 0.5359], ["H", "1a", 0.4298, 0.7876, 0.2469], ["H", "1a", 0.4393, 0.926, 0.1617], ["H", "1a", 0.4266, 0.6255, 0.9425], ["H", "1a", 0.4864, 0.1697, 0.4982], ["H", "1a", 0.4939, 0.3636, 0.7791], ["H", "1a", 0.5321, 0.7392, 0.6384], ["H", "1a", 0.5765, 0.8967, 0.9504], ["H", "1a", 0.6064, 0.4821, 0.6253], ["H", "1a", 0.6158, 0.9542, 0.7591], ["H", "1a", 0.6976, 0.4955, 0.9382], ["H", "1a", 0.7027, 0.8784, 0.5324], ["H", "1a", 0.7208, 0.5901, 0.502], ["H", "1a", 0.7446, 0.8179, 0.0438], ["H", "1a", 0.7387, 0.184, 0.0543], ["H", "1a", 0.7416, 0.0839, 0.3324], ["H", "1a", 0.7838, 0.4047, 0.7093], ["H", "1a", 0.7757, 0.3797, 0.2007], ["H", "1a", 0.8054, 0.3005, 0.4482], ["H", "1a", 0.82, 0.1821, 0.6765], ["H", "1a", 0.8545, 0.1793, 0.8511], ["H", "1a", 0.9301, 0.7004, 0.4985], ["H", "1a", 0.9317, 0.3549, 0.101], ["H", "1a", 0.9193, 0.8374, 0.3402], ["H", "1a", 0.9533, 0.6847, 0.9135], ["H", "1a", 0.9295, 0.6941, 0.1726], ["H", "1a", 0.9512, 0.1751, 0.4942]], "relaxed_in": "r²SCAN+rVV10", "starting_structure": "a measured one from the Crystallography Open Database"}, "ground_state": {"method": "r²SCAN+rVV10", "program": "dft", "energy_above_hull_meV_per_atom": 118, "band_gap_eV": 3.87, "magnetic_order": "none"}, "notes_on_the_results": {"notes": ["With 2% less and more volume (steps of 0.02 in ln V), and the shape and atoms relaxed, the pressure changes by +0.20 and −0.16 GPa, which is a bulk modulus of 9.0 GPa. Each 1% of volume changes a by 0.37%, b by 0.28% and c by 0.31%, and the angles too.", "The r²SCAN+rVV10 gap changes by +46 meV when squeezed and by −44 meV when stretched, so dE/d ln V is −2.24 eV and dE/dP is 248.2 meV per GPa.", "The least direct gap changes by +46 meV when squeezed and by −45 meV when stretched, so its dE/d ln V is −2.27 eV and its dE/dP is 251.3 meV per GPa.", "The remaining notes are on the crystal's structure and ground state.", "Its volume ends 5% smaller than in the measured structure from which it began. The calculation leaves out thermal and zero-point expansion."]}, "run_times": {"this_property": ["r²SCAN+rVV10 relaxation in a fixed cell, 11 runs (71 atoms, 80 k-points): from 31 s (1 step) to 7.7 min (7 steps) on 16 vCPUs, summing to 31 min.", "r²SCAN+rVV10 single point with band energies, 3 runs (71 atoms, bands at 64 k-points): from 23 s (18 k-points) to 34 s (3×3×3 k-mesh) on 16 vCPUs (AMD EPYC), summing to 81 s.", "Together these used 8.6 vCPU-hours."]}}